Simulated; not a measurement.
{"material": "amorphous Si₀.₇Mg₀.₃O₁.₇ on SiGe", "family": "amorphous insulators on silicon, germanium and other cubic channels", "design": {"channel": "SiGe", "host": "Si", "guest": "Mg", "share": 0.3, "nitrogen": 0}, "what": "one periodic stack of amorphous Si₀.₇Mg₀.₃O₁.₇ and SiGe(001), with two interfaces", "formula": "Mg15Ge44O101Si79", "method": "A stack is periodic, with two abrupt interfaces on SiGe(001), and has no native oxide, interlayer, hydrogen or fixed charge. The insulator has just enough extra anions to take the electrons of the faces' cut bonds. The channel is an unstrained, ordered cell of eight atoms, and not a random alloy. The insulator was melted and quenched between the faces by the learned potential PET-MAD, with every mass set to 25 u, under restraints that keep the channel whole, its back bonds free of anions, the anions apart and the film unpolarised. Then r²SCAN relaxed it for up to about eight steps at one k-point, with the channel's inner planes held, and lined up the two sides by the potentials at their atoms. The insulator's edges are medians over 6 cells of the glass alone, which PET-MAD quenched and r²SCAN relaxed. They are from PBE0 with 1/ε∞ of exact exchange, in one snapshot of PET-MAD's zero-point and 300 K vibrations. The channel's edges are HSE06's at r²SCAN's lattice, with the valence edge raised as spin–orbit coupling raises r²SCAN's. The code is our DFT code, but for the channel's lattice and spin–orbit shift and the glass's ε∞, which are VASP's.", "check_against_measurements": {"summary": "This method failed its check, against internal photoemission from one group on 12 channels and photoemission from seven groups on silicon. Between channels, a change in the insulator's conduction edge over the channel's valence edge was 0.68 eV off (root mean square), where 0.5 was allowed and predicting no change gives 0.70. A change of insulator was 0.69 eV off for electrons, against 0.64, and 0.87 for holes, against 0.92. Without silica, both were about twice as far off as predicting no change. Against internal photoemission, the conduction edges of insulators other than silica lay 0.5 eV too low on silicon, on average, and 0.5 eV too high on germanium. Barriers for holes were 0.7 eV too high on average, and Al₂O₃'s and HfO₂'s on silicon 0.9 to 2.3 eV too high. Nine of the alloy channels weren't compared, SiGe among them. The channel's gap, which the barrier for electrons subtracts, is unchecked, as are the density, the permittivity and the bonds.", "properties": {}}, "caveats": ["The potential feels no long-range field, and it sets where the ions near the interface end up, and so the interface's dipole. Melting eight pairs again in r²SCAN moved their mean barriers by up to 0.7 eV, and the standard errors leave that out.", "A stack has a gap if r²SCAN gives it over 0.3 eV at its one k-point. The others are averaged in, and the mean is unsound if they are the majority.", "By our own rule, a cell is partly crystallised if its cations' strongest Bragg peak is over half a perfect crystal's. Glassy ones have 0.15 to 0.4 of it, and some lie between.", "The hybrid's gaps of these glasses can miss those of real films by about 2 eV either way. Silica's is 9.9 eV against a measured 8.9 (Afanas'ev and Stesmans, 2000)."], "this_stack": {"electron_barrier_ev": 2.553, "hole_barrier_ev": 5.01, "r2scan_gap_at_one_k_point_ev": 1.054}, "mean_of_all_stacks": {"electron_barrier_ev": 2.66, "hole_barrier_ev": 4.903, "percent_with_a_gap": 100.0}, "partly_crystallised": false, "strongest_bragg_peak_of_the_cations": 0.184, "mean_atom_of_the_channel_faces": {"bonds_to_insulator_anions": 2.062, "bonds_to_insulator_cations": 0.062, "bonds_along_the_face": 0.0, "share_with_under_four_bonds": 0.0}, "largest_force_left_ev_angstrom": 0.113, "quench_ps": 13.8, "structure_from_learned_potential": {"lattice_angstrom": [[11.106, 0.0, 0.0], [0.0, 11.106, 0.0], [0.0, 0.0, 32.532]], "sites_fractional": [["Si", 0.0111, 0.0497, 0.428], ["Ge", 0.2508, 0.2267, 0.4251], ["Si", 0.967, 0.481, 0.4219], ["Ge", 0.2573, 0.7836, 0.4274], ["Si", 0.4838, 0.9699, 0.4266], ["Ge", 0.7628, 0.2703, 0.4184], ["Si", 0.5314, 0.5129, 0.4383], ["Ge", 0.7665, 0.7814, 0.437], ["Si", 0.1219, 0.3755, 0.3863], ["Ge", 0.3943, 0.1194, 0.3827], ["Si", 0.1066, 0.8862, 0.3864], ["Ge", 0.3841, 0.6207, 0.3923], ["Si", 0.615, 0.3899, 0.3842], ["Ge", 0.878, 0.1299, 0.3789], ["Si", 0.6182, 0.8613, 0.3857], ["Ge", 0.8757, 0.6407, 0.3852], ["Si", 0.0084, 0.2534, 0.34], ["Ge", 0.2464, 0.0012, 0.3425], ["Si", 0.0049, 0.7521, 0.3416], ["Ge", 0.2497, 0.504, 0.3453], ["Si", 0.5071, 0.2541, 0.3415], ["Ge", 0.7424, 0.995, 0.3428], ["Si", 0.4977, 0.742, 0.3427], ["Ge", 0.748, 0.5081, 0.3422], ["Si", 0.1223, 0.125, 0.2987], ["Ge", 0.3778, 0.375, 0.2987], ["Si", 0.1223, 0.625, 0.2987], ["Ge", 0.3778, 0.875, 0.2987], ["Si", 0.6223, 0.125, 0.2987], ["Ge", 0.8778, 0.375, 0.2987], ["Si", 0.6223, 0.625, 0.2987], ["Ge", 0.8778, 0.875, 0.2987], ["Si", 0.0027, 0.0, 0.256], ["Ge", 0.2472, 0.25, 0.256], ["Si", 0.0027, 0.5, 0.256], ["Ge", 0.2472, 0.75, 0.256], ["Si", 0.5027, 0.0, 0.256], ["Ge", 0.7472, 0.25, 0.256], ["Si", 0.5027, 0.5, 0.256], ["Ge", 0.7472, 0.75, 0.256], ["Si", 0.1223, 0.375, 0.2134], ["Ge", 0.3778, 0.125, 0.2134], ["Si", 0.1223, 0.875, 0.2134], ["Ge", 0.3778, 0.625, 0.2134], ["Si", 0.6223, 0.375, 0.2134], ["Ge", 0.8778, 0.125, 0.2134], ["Si", 0.6223, 0.875, 0.2134], ["Ge", 0.8778, 0.625, 0.2134], ["Si", 0.0027, 0.25, 0.1707], ["Ge", 0.2472, 0.0, 0.1707], ["Si", 0.0027, 0.75, 0.1707], ["Ge", 0.2472, 0.5, 0.1707], ["Si", 0.5027, 0.25, 0.1707], ["Ge", 0.7472, 0.0, 0.1707], ["Si", 0.5027, 0.75, 0.1707], ["Ge", 0.7472, 0.5, 0.1707], ["Si", 0.1223, 0.125, 0.128], ["Ge", 0.3778, 0.375, 0.128], ["Si", 0.1223, 0.625, 0.128], ["Ge", 0.3778, 0.875, 0.128], ["Si", 0.6223, 0.125, 0.128], ["Ge", 0.8778, 0.375, 0.128], ["Si", 0.6223, 0.625, 0.128], ["Ge", 0.8778, 0.875, 0.128], ["Si", 0.0014, 0.0017, 0.0847], ["Ge", 0.2471, 0.2529, 0.0846], ["Si", 0.0048, 0.5, 0.0848], ["Ge", 0.2444, 0.7548, 0.0838], ["Si", 0.5077, 0.9927, 0.0874], ["Ge", 0.7517, 0.2476, 0.0847], ["Si", 0.4973, 0.5032, 0.0856], ["Ge", 0.7511, 0.7513, 0.0851], ["Si", 0.1234, 0.3809, 0.0392], ["Ge", 0.3803, 0.1141, 0.049], ["Si", 0.0972, 0.8608, 0.0421], ["Ge", 0.3874, 0.6389, 0.0406], ["Si", 0.6107, 0.3658, 0.0468], ["Ge", 0.8889, 0.1325, 0.0384], ["Si", 0.6273, 0.8772, 0.0419], ["Ge", 0.8878, 0.6319, 0.0434], ["Si", 0.0387, 0.2333, 0.9941], ["Ge", 0.231, 0.9996, 0.0101], ["Si", 0.0011, 0.7071, 0.9836], ["Ge", 0.2345, 0.537, 0.0002], ["Si", 0.5108, 0.2219, 0.0054], ["Ge", 0.7296, 0.027, 0.9998], ["Si", 0.5438, 0.7305, 0.9977], ["Ge", 0.7341, 0.5053, 0.0125], ["Si", 0.2581, 0.5795, 0.9066], ["Mg", 0.0159, 0.2718, 0.7408], ["O", 0.9759, 0.0905, 0.4751], ["O", 0.061, 0.0226, 0.831], ["O", 0.9414, 0.6092, 0.9526], ["O", 0.5375, 0.3661, 0.7857], ["O", 0.6863, 0.2075, 0.5828], ["Si", 0.4802, 0.7614, 0.9038], ["O", 0.5598, 0.0169, 0.4663], ["O", 0.83, 0.7288, 0.4848], ["O", 0.7771, 0.6566, 0.7567], ["O", 0.9742, 0.4946, 0.7568], ["Si", 0.9498, 0.0304, 0.6282], ["O", 0.9984, 0.2728, 0.9478], ["O", 0.7262, 0.1848, 0.4631], ["Si", 0.3096, 0.6224, 0.7298], ["Mg", 0.5063, 0.9741, 0.8317], ["O", 0.3774, 0.8429, 0.671], ["O", 0.9822, 0.0237, 0.9115], ["Si", 0.6814, 0.4785, 0.6759], ["Si", 0.9274, 0.565, 0.5816], ["Mg", 0.9148, 0.3676, 0.6614], ["O", 0.2758, 0.2775, 0.8303], ["O", 0.3857, 0.4865, 0.5648], ["O", 0.7174, 0.3708, 0.6426], ["Si", 0.0825, 0.7947, 0.5993], ["Mg", 0.3638, 0.3241, 0.5979], ["O", 0.2032, 0.755, 0.6228], ["O", 0.9698, 0.8297, 0.9564], ["O", 0.1263, 0.6119, 0.8953], ["O", 0.0736, 0.3115, 0.6851], ["Mg", 0.2861, 0.8787, 0.9132], ["Si", 0.397, 0.8806, 0.7193], ["Si", 0.0767, 0.4602, 0.5036], ["O", 0.3422, 0.7018, 0.91], ["O", 0.0262, 0.5442, 0.4637], ["O", 0.4221, 0.6812, 0.6113], ["O", 0.8839, 0.0177, 0.6727], ["Si", 0.9734, 0.0128, 0.7919], ["O", 0.2883, 0.9658, 0.7413], ["Si", 0.785, 0.9145, 0.8422], ["O", 0.4466, 0.889, 0.8837], ["O", 0.5834, 0.4256, 0.7079], ["O", 0.3047, 0.6181, 0.6797], ["O", 0.1416, 0.1094, 0.4209], ["Mg", 0.2996, 0.1512, 0.9473], ["Si", 0.5702, 0.0271, 0.7378], ["O", 0.7881, 0.4359, 0.9666], ["O", 0.7181, 0.037, 0.5253], ["O", 0.786, 0.9465, 0.4512], ["O", 0.5017, 0.2691, 0.6318], ["O", 0.8541, 0.8491, 0.8821], ["O", 0.7142, 0.0409, 0.7293], ["Si", 0.6256, 0.5514, 0.8855], ["Si", 0.1688, 0.049, 0.7337], ["O", 0.5219, 0.7806, 0.9513], ["O", 0.1225, 0.1406, 0.5351], ["Si", 0.4779, 0.3967, 0.7407], ["Si", 0.6661, 0.3884, 0.8078], ["O", 0.1428, 0.6661, 0.9857], ["O", 0.6452, 0.5992, 0.6547], ["O", 0.3369, 0.7332, 0.5384], ["Mg", 0.653, 0.6369, 0.5993], ["O", 0.3633, 0.7514, 0.743], ["O", 0.9263, 0.2278, 0.8687], ["O", 0.4119, 0.2744, 0.974], ["O", 0.7752, 0.9688, 0.9502], ["O", 0.7913, 0.5943, 0.5653], ["O", 0.8437, 0.0292, 0.594], ["O", 0.8749, 0.9076, 0.8019], ["O", 0.8642, 0.2306, 0.709], ["O", 0.2154, 0.4621, 0.5042], ["O", 0.9448, 0.4592, 0.6127], ["O", 0.3827, 0.219, 0.8989], ["Si", 0.3277, 0.7245, 0.6463], ["Mg", 0.042, 0.7275, 0.8647], ["Si", 0.6438, 0.2484, 0.6283], ["O", 0.3943, 0.5146, 0.7467], ["Si", 0.3071, 0.1645, 0.8619], ["O", 0.6589, 0.867, 0.8247], ["O", 0.3111, 0.4816, 0.8718], ["O", 0.2878, 0.2019, 0.4786], ["O", 0.615, 0.1347, 0.9852], ["Mg", 0.3601, 0.3758, 0.5118], ["O", 0.0286, 0.6734, 0.8104], ["O", 0.468, 0.4267, 0.4699], ["O", 0.1968, 0.1012, 0.8901], ["O", 0.4695, 0.0403, 0.7015], ["O", 0.1626, 0.0811, 0.6853], ["O", 0.0269, 0.1564, 0.6266], ["O", 0.9785, 0.6948, 0.5995], ["Si", 0.1338, 0.2052, 0.6582], ["Si", 0.0032, 0.1882, 0.5119], ["O", 0.0101, 0.5505, 0.5379], ["O", 0.0366, 0.9174, 0.6199], ["O", 0.2848, 0.4961, 0.9481], ["O", 0.1377, 0.8686, 0.8838], ["O", 0.7508, 0.5997, 0.9058], ["O", 0.9033, 0.1459, 0.7933], ["O", 0.5587, 0.6476, 0.5494], ["Si", 0.0908, 0.004, 0.8787], ["O", 0.863, 0.3872, 0.4366], ["Mg", 0.6828, 0.7903, 0.7692], ["O", 0.5519, 0.4703, 0.9156], ["O", 0.5579, 0.6782, 0.8745], ["O", 0.2839, 0.9775, 0.5231], ["Si", 0.828, 0.1796, 0.8364], ["O", 0.4038, 0.2776, 0.7287], ["O", 0.022, 0.3265, 0.4976], ["O", 0.8885, 0.1964, 0.5414], ["O", 0.1251, 0.3457, 0.8844], ["O", 0.5295, 0.0836, 0.7806], ["O", 0.1537, 0.1411, 0.9871], ["O", 0.3723, 0.8885, 0.4435], ["O", 0.7155, 0.2659, 0.8292], ["O", 0.631, 0.6049, 0.4561], ["O", 0.1804, 0.7841, 0.4791], ["Mg", 0.0055, 0.7048, 0.4987], ["Si", 0.9902, 0.3195, 0.9005], ["Si", 0.7921, 0.1141, 0.694], ["Si", 0.8309, 0.528, 0.7483], ["O", 0.1736, 0.1733, 0.7591], ["Si", 0.7813, 0.1173, 0.5607], ["Si", 0.2096, 0.3989, 0.8479], ["O", 0.0429, 0.9841, 0.7498], ["O", 0.7663, 0.4219, 0.7744], ["O", 0.3456, 0.2185, 0.5503], ["O", 0.2997, 0.9759, 0.9614], ["Si", 0.4191, 0.6296, 0.5633], ["Mg", 0.6995, 0.6287, 0.5121], ["O", 0.7717, 0.0555, 0.8549], ["Si", 0.0794, 0.5688, 0.7831], ["Si", 0.8458, 0.5216, 0.9316], ["O", 0.1771, 0.6069, 0.7488], ["O", 0.6871, 0.1471, 0.6609], ["Si", 0.7023, 0.0451, 0.4756], ["O", 0.1147, 0.8164, 0.5498], ["O", 0.8146, 0.4878, 0.6994], ["O", 0.1407, 0.459, 0.8104], ["Si", 0.2416, 0.8347, 0.5228], ["O", 0.5423, 0.8777, 0.7414], ["O", 0.2625, 0.2423, 0.6396], ["O", 0.6386, 0.6224, 0.9928], ["Mg", 0.3596, 0.172, 0.7775], ["Si", 0.8914, 0.9172, 0.927], ["O", 0.6546, 0.4926, 0.8411], ["Mg", 0.4026, 0.1903, 0.6755], ["O", 0.9123, 0.4395, 0.8978], ["Si", 0.2647, 0.1289, 0.5226], ["Mg", 0.4184, 0.376, 0.9244], ["O", 0.3574, 0.0683, 0.8308]]}, "structure_after_r2scan": {"lattice_angstrom": [[11.106, 0.0, 0.0], [0.0, 11.106, 0.0], [0.0, 0.0, 32.532]], "sites_fractional": [["Si", 0.0076, 0.0446, 0.4264], ["Ge", 0.2432, 0.2224, 0.4237], ["Si", 0.9648, 0.4771, 0.4205], ["Ge", 0.2551, 0.7835, 0.4255], ["Si", 0.4806, 0.9688, 0.425], ["Ge", 0.76, 0.2691, 0.4178], ["Si", 0.5263, 0.5125, 0.4357], ["Ge", 0.7605, 0.773, 0.4341], ["Si", 0.1197, 0.3727, 0.3856], ["Ge", 0.3917, 0.1217, 0.3827], ["Si", 0.1051, 0.8829, 0.3858], ["Ge", 0.3795, 0.6218, 0.3922], ["Si", 0.6138, 0.3873, 0.384], ["Ge", 0.8746, 0.129, 0.3786], ["Si", 0.6153, 0.8596, 0.3848], ["Ge", 0.8752, 0.6383, 0.3843], ["Si", 0.006, 0.2508, 0.3395], ["Ge", 0.2454, 0.0003, 0.3423], ["Si", 0.0034, 0.7507, 0.3408], ["Ge", 0.2487, 0.5019, 0.3446], ["Si", 0.5059, 0.2537, 0.3408], ["Ge", 0.7408, 0.9927, 0.3421], ["Si", 0.4956, 0.741, 0.3419], ["Ge", 0.7468, 0.5053, 0.3417], ["Si", 0.1223, 0.125, 0.2987], ["Ge", 0.3778, 0.375, 0.2987], ["Si", 0.1223, 0.625, 0.2987], ["Ge", 0.3778, 0.875, 0.2987], ["Si", 0.6223, 0.125, 0.2987], ["Ge", 0.8778, 0.375, 0.2987], ["Si", 0.6223, 0.625, 0.2987], ["Ge", 0.8778, 0.875, 0.2987], ["Si", 0.0027, 0.0, 0.256], ["Ge", 0.2472, 0.25, 0.256], ["Si", 0.0027, 0.5, 0.256], ["Ge", 0.2472, 0.75, 0.256], ["Si", 0.5027, 0.0, 0.256], ["Ge", 0.7472, 0.25, 0.256], ["Si", 0.5027, 0.5, 0.256], ["Ge", 0.7472, 0.75, 0.256], ["Si", 0.1223, 0.375, 0.2134], ["Ge", 0.3778, 0.125, 0.2134], ["Si", 0.1223, 0.875, 0.2134], ["Ge", 0.3778, 0.625, 0.2134], ["Si", 0.6223, 0.375, 0.2134], ["Ge", 0.8778, 0.125, 0.2134], ["Si", 0.6223, 0.875, 0.2134], ["Ge", 0.8778, 0.625, 0.2134], ["Si", 0.0027, 0.25, 0.1707], ["Ge", 0.2472, 0.0, 0.1707], ["Si", 0.0027, 0.75, 0.1707], ["Ge", 0.2472, 0.5, 0.1707], ["Si", 0.5027, 0.25, 0.1707], ["Ge", 0.7472, 0.0, 0.1707], ["Si", 0.5027, 0.75, 0.1707], ["Ge", 0.7472, 0.5, 0.1707], ["Si", 0.1223, 0.125, 0.128], ["Ge", 0.3778, 0.375, 0.128], ["Si", 0.1223, 0.625, 0.128], ["Ge", 0.3778, 0.875, 0.128], ["Si", 0.6223, 0.125, 0.128], ["Ge", 0.8778, 0.375, 0.128], ["Si", 0.6223, 0.625, 0.128], ["Ge", 0.8778, 0.875, 0.128], ["Si", 0.001, 0.0007, 0.0841], ["Ge", 0.2461, 0.253, 0.0847], ["Si", 0.0031, 0.5008, 0.0846], ["Ge", 0.2437, 0.7545, 0.0836], ["Si", 0.5055, 0.9937, 0.0873], ["Ge", 0.7513, 0.2473, 0.0847], ["Si", 0.4969, 0.5023, 0.0855], ["Ge", 0.7508, 0.751, 0.0848], ["Si", 0.1201, 0.3787, 0.0386], ["Ge", 0.3767, 0.1135, 0.0482], ["Si", 0.0948, 0.8577, 0.0408], ["Ge", 0.3837, 0.6349, 0.0398], ["Si", 0.6078, 0.3627, 0.0466], ["Ge", 0.8854, 0.1297, 0.0373], ["Si", 0.6233, 0.8744, 0.0418], ["Ge", 0.8825, 0.6276, 0.0421], ["Si", 0.0353, 0.2301, 0.9938], ["Ge", 0.228, 0.9976, 0.0096], ["Si", 0.9965, 0.7017, 0.9837], ["Ge", 0.2306, 0.5325, 0.9994], ["Si", 0.5092, 0.2192, 0.0051], ["Ge", 0.7257, 0.0222, 0.9996], ["Si", 0.5404, 0.7263, 0.9978], ["Ge", 0.729, 0.5004, 0.0116], ["Si", 0.2528, 0.5719, 0.9056], ["Mg", 0.012, 0.2636, 0.7392], ["O", 0.9706, 0.0865, 0.4735], ["O", 0.0531, 0.016, 0.83], ["O", 0.9393, 0.6006, 0.9521], ["O", 0.5361, 0.3635, 0.7844], ["O", 0.6835, 0.201, 0.5809], ["Si", 0.4743, 0.7558, 0.9037], ["O", 0.5562, 0.0145, 0.465], ["O", 0.8254, 0.7227, 0.4824], ["O", 0.7674, 0.6483, 0.7548], ["O", 0.97, 0.4934, 0.7543], ["Si", 0.944, 0.0227, 0.6269], ["O", 0.9942, 0.2671, 0.947], ["O", 0.7239, 0.1809, 0.4621], ["Si", 0.3065, 0.6149, 0.7277], ["Mg", 0.497, 0.9678, 0.8316], ["O", 0.3736, 0.836, 0.6691], ["O", 0.9743, 0.0159, 0.9104], ["Si", 0.6772, 0.4711, 0.6739], ["Si", 0.9244, 0.5583, 0.5795], ["Mg", 0.912, 0.3618, 0.6596], ["O", 0.267, 0.2718, 0.8287], ["O", 0.3821, 0.4796, 0.5638], ["O", 0.7128, 0.3639, 0.6404], ["Si", 0.0783, 0.788, 0.5978], ["Mg", 0.3581, 0.3176, 0.5963], ["O", 0.1982, 0.7485, 0.6218], ["O", 0.961, 0.8209, 0.9548], ["O", 0.1217, 0.6049, 0.8936], ["O", 0.0696, 0.3039, 0.6835], ["Mg", 0.2782, 0.8698, 0.9137], ["Si", 0.3921, 0.8742, 0.7175], ["Si", 0.0742, 0.4551, 0.5021], ["O", 0.3372, 0.694, 0.909], ["O", 0.0257, 0.5396, 0.4623], ["O", 0.4176, 0.6755, 0.6094], ["O", 0.8767, 0.0105, 0.6711], ["Si", 0.9651, 0.006, 0.7911], ["O", 0.2806, 0.9557, 0.7393], ["Si", 0.7756, 0.9089, 0.841], ["O", 0.4389, 0.8825, 0.8831], ["O", 0.5802, 0.4174, 0.7061], ["O", 0.3012, 0.6108, 0.6777], ["O", 0.142, 0.0988, 0.4222], ["Mg", 0.2991, 0.1478, 0.9473], ["Si", 0.5643, 0.0199, 0.7371], ["O", 0.7806, 0.4311, 0.9653], ["O", 0.7159, 0.031, 0.5235], ["O", 0.7808, 0.9408, 0.4492], ["O", 0.4972, 0.2616, 0.6298], ["O", 0.8433, 0.8446, 0.881], ["O", 0.707, 0.0381, 0.7279], ["Si", 0.6249, 0.5486, 0.8834], ["Si", 0.1618, 0.0398, 0.7325], ["O", 0.5137, 0.7763, 0.9513], ["O", 0.1198, 0.1353, 0.5331], ["Si", 0.4756, 0.3896, 0.7394], ["Si", 0.6649, 0.3862, 0.8065], ["O", 0.1398, 0.6603, 0.9836], ["O", 0.6399, 0.5913, 0.6525], ["O", 0.3329, 0.7265, 0.5366], ["Mg", 0.6502, 0.6269, 0.5969], ["O", 0.3605, 0.7436, 0.7409], ["O", 0.9205, 0.2199, 0.8679], ["O", 0.4139, 0.2705, 0.9721], ["O", 0.7674, 0.9638, 0.9494], ["O", 0.7886, 0.5872, 0.5629], ["O", 0.8389, 0.0219, 0.5924], ["O", 0.8664, 0.9014, 0.801], ["O", 0.8601, 0.224, 0.7066], ["O", 0.213, 0.456, 0.5035], ["O", 0.9415, 0.4519, 0.6106], ["O", 0.3747, 0.2148, 0.8972], ["Si", 0.3237, 0.7179, 0.6445], ["Mg", 0.0384, 0.7212, 0.8634], ["Si", 0.6393, 0.2416, 0.6263], ["O", 0.3914, 0.5073, 0.7445], ["Si", 0.2974, 0.1596, 0.8608], ["O", 0.6494, 0.8608, 0.8235], ["O", 0.3046, 0.4756, 0.87], ["O", 0.2864, 0.1995, 0.4773], ["O", 0.6129, 0.1314, 0.9851], ["Mg", 0.3575, 0.3676, 0.5091], ["O", 0.0265, 0.67, 0.8084], ["O", 0.4663, 0.4268, 0.4686], ["O", 0.1872, 0.0972, 0.8887], ["O", 0.4627, 0.0321, 0.7008], ["O", 0.1546, 0.0722, 0.6841], ["O", 0.0209, 0.1488, 0.6253], ["O", 0.9751, 0.6876, 0.598], ["Si", 0.1284, 0.1963, 0.6569], ["Si", 0.0002, 0.1831, 0.5101], ["O", 0.0078, 0.5451, 0.5363], ["O", 0.0308, 0.9096, 0.6189], ["O", 0.2808, 0.4891, 0.9469], ["O", 0.1322, 0.8629, 0.8825], ["O", 0.7492, 0.5958, 0.9044], ["O", 0.8957, 0.1395, 0.7923], ["O", 0.5545, 0.6399, 0.5474], ["Si", 0.0833, 0.9978, 0.8778], ["O", 0.8587, 0.3875, 0.4362], ["Mg", 0.6663, 0.7747, 0.7699], ["O", 0.5509, 0.4614, 0.9114], ["O", 0.5544, 0.6751, 0.8742], ["O", 0.2813, 0.9717, 0.5217], ["Si", 0.8213, 0.1741, 0.8356], ["O", 0.4021, 0.2697, 0.7277], ["O", 0.0188, 0.3216, 0.4959], ["O", 0.8867, 0.1905, 0.5404], ["O", 0.117, 0.3404, 0.8826], ["O", 0.5217, 0.0757, 0.7798], ["O", 0.1517, 0.1403, 0.9862], ["O", 0.368, 0.889, 0.442], ["O", 0.7115, 0.2646, 0.829], ["O", 0.6268, 0.6056, 0.4535], ["O", 0.1772, 0.7798, 0.4776], ["Mg", 0.0008, 0.6999, 0.4952], ["Si", 0.9835, 0.3125, 0.8998], ["Si", 0.7858, 0.1081, 0.6924], ["Si", 0.8261, 0.5218, 0.7462], ["O", 0.1688, 0.1651, 0.7574], ["Si", 0.7788, 0.1109, 0.5587], ["Si", 0.202, 0.3939, 0.8465], ["O", 0.0352, 0.9777, 0.749], ["O", 0.7651, 0.4138, 0.7724], ["O", 0.343, 0.2109, 0.5491], ["O", 0.2942, 0.9729, 0.9602], ["Si", 0.4148, 0.6228, 0.5614], ["Mg", 0.6956, 0.6233, 0.5094], ["O", 0.7615, 0.0504, 0.8529], ["Si", 0.0755, 0.5643, 0.7813], ["Si", 0.842, 0.5162, 0.9309], ["O", 0.1744, 0.5999, 0.747], ["O", 0.6816, 0.1407, 0.659], ["Si", 0.6995, 0.0404, 0.4736], ["O", 0.1121, 0.8121, 0.5489], ["O", 0.8102, 0.4811, 0.6973], ["O", 0.1342, 0.4529, 0.8083], ["Si", 0.2378, 0.8291, 0.5214], ["O", 0.537, 0.8706, 0.7402], ["O", 0.2577, 0.2326, 0.6384], ["O", 0.6359, 0.6197, 0.9911], ["Mg", 0.3521, 0.1657, 0.7766], ["Si", 0.8828, 0.9103, 0.9263], ["O", 0.6553, 0.4955, 0.838], ["Mg", 0.3993, 0.1838, 0.6741], ["O", 0.9049, 0.4318, 0.8967], ["Si", 0.2621, 0.1231, 0.5209], ["Mg", 0.4164, 0.3707, 0.9228], ["O", 0.349, 0.0633, 0.8297]]}, "definitions": "The barrier for holes is the channel's valence edge less the insulator's, and that for electrons is the insulator's conduction edge less the channel's. By our own rule, the glass's valence edge passes over one filled level for every 20 anions, which in oxides usually puts it 0.2 to 0.7 eV under the highest, and with nitrogen can put it further. Its conduction edge passes over up to as many empty levels that are spread over fewer than ten atoms.", "run_times": ["r²SCAN and HSE06 on the channel's crystal in our DFT code (8 atoms): 40 s on 16 vCPUs (AMD EPYC).", "melt, quench and vibrations of the glass with PET-MAD, 6 runs (119 atoms): 2,478 to 2,575 s each on 4 vCPUs (AMD EPYC).", "r²SCAN relaxation of the glass in our DFT code, 6 runs (119 atoms): 84 to 289 s each on 16 vCPUs (AMD EPYC).", "levels of the glass in our DFT code, once with HSE06 and twice with dielectric-dependent PBE0, 6 runs (119 atoms): 257 to 471 s each on 16 vCPUs (AMD EPYC, Intel Xeon).", "melt and quench of the insulator on the channel with PET-MAD, 10 runs (239 atoms): 712 to 1,628 s each on 16 vCPUs (AMD EPYC, Intel Xeon).", "r²SCAN relaxation of the stack in our DFT code, 10 runs (239 atoms): 138 to 617 s each on 16 vCPUs (AMD EPYC, Intel Xeon)."]}